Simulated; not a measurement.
{"formula": "K2PtPaO6", "space_group": "Fm-3m", "property": "optical response and colour of a metal", "method": {"name": "r²SCAN", "program": "dft", "known_error": "In our tests on 21 metals, its reflectance near 633 nm missed the measured one by 4 percentage points in the median, but by 19 to 28 in copper, TiN and AuAl₂, and in an earlier test by 38 in VN."}, "notes": ["The spectrum is that of independent particles, without local fields or spin–orbit coupling. The free electrons' damping isn't calculated, but taken as 0.1 eV. The transitions between bands are smeared by 0.1 eV, and their lifetimes, which would smooth peaks and dips, are left out.", "A reflectance is a flat surface's at normal incidence, and the colour is that of its mirror reflection in daylight. They and ε are means over polarisations. The film is free-standing and has that mean ε, and the sunlight is AM1.5G. The sphere is far smaller than the wavelength, and a value for a range is a mean over photon energy.", "Correlation, which makes the electrons of a narrow f band heavier, is left out, so the real plasma energies are probably lower. r²SCAN misplaces the f levels of Pa, so the transitions from or to them are unreliable.", "The lowest plasmon is taken as the first energy at which ε₁ rises through zero with an ε₂ under 2, or under 5 if that zero is sharp. The strongest peak of energy loss can lie far higher.", "The remaining notes are on the crystal's structure and ground state.", "Few compounds of Pa have been made, so a missing competing phase is likelier than usual."], "structure": {"cell": {"a": 8.253}, "sites": [["K", "8c", 0.25, 0.25, 0.25], ["Pt", "4a", 0, 0, 0], ["Pa", "4b", 0.5, 0.5, 0.5], ["O", "24e", 0.2393, 0, 0]], "relaxed_in": "r²SCAN", "starting_structure": "a calculated one from the Alexandria database"}, "values": {"unscreened_plasma_energy_of_free_electrons_eV": 2.43, "lowest_plasmon_eV": 1.01, "interband_onset_eV": 3.49, "width_of_clear_window_above_plasmon_eV": 2.47, "reflectance_percent": {"450 nm": 18, "550 nm": 13, "633 nm": 11, "650 nm": 10}, "permittivity_at_633_nm": {"ε1": 3.8, "ε2": 0.29}, "interband_ε2": {"0.5 eV": 0.08, "0.75 eV": 0.15, "1 eV": 0.8, "1.25 eV": 0.67, "1.5 eV": 0.65, "2 eV": 0.19, "3 eV": 0.47, "5 eV": 6.2}, "colour_CIELAB": {"L*": 43, "a*": -2, "b*": -10, "C*": 10}, "sunlight_absorbed_by_an_opaque_piece_percent": 80, "daylight_through_a_10_nm_film_percent": 94, "absorption_of_a_small_sphere_in_water_um2_per_um3": {"400 to 700 nm": 0.87, "700 to 1350 nm": 5.6}, "mean_interband_ε2_from_800_to_2500_nm": 0.49}, "ground_state": {"method": "r²SCAN", "program": "dft", "energy_above_hull_meV_per_atom": 12, "magnetic_order": "none"}, "notes_on_the_results": {"notes": ["With the transitions between bands, the lowest plasmon lies at 1.01 eV, where the mean ε₁ rises through zero and ε₂, with the free electrons' part, is 1.4.", "Up to 8 eV, the mean ε₂ of the transitions between bands has local peaks of 0.86 at 1.1 eV, 8.2 at 4.2 eV, 6.1 at 5.1 eV and 4.2 at 7.6 eV. It first reaches 1 at 3.49 eV. It stays under 1 from the plasmon up to 3.49 eV, which is a clear window of 2.47 eV.", "Between 0.5 and 5 eV, a small sphere of it in water absorbs with its most prominent peak at 0.80 eV, where its cross-section for each volume is 61 μm² per μm³ and ε is −3.4 + 1.4i. The sphere's plasmon needs ε₁ near −3.5 and a small ε₂."]}, "run_times": {"this_property": ["r²SCAN single point with independent-particle optics (10 atoms, 432 k-points, 104 bands, k·p interpolation between the k-points): 55 s on 4 vCPUs (Intel Xeon)."]}}